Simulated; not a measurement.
{"formula": "CaRh2Sn2", "space_group": "I4/mmm", "property": "electric field gradients and quadrupole couplings", "method": {"name": "r²SCAN", "program": "dft", "known_error": "In our tests on 74 crystals, 83 quadrupole couplings of various elements lay typically 10% from the measured ones, and within 25% four times in five, though small ones can be far off."}, "notes": ["The gradients are for atoms at rest. Vzz is the tensor's principal value of largest size. A coupling is the size of eQVzz/h, for the isotope's tabulated quadrupole moment Q (Stone, IAEA, INDC(NDS)-0833, 2021).", "Spin–orbit coupling is left out, which can move the gradients at and beside Sn. In our tests it moved some heavy elements' by next to nothing, and Bi's in Bi₂Se₃ by over half."], "caution": "Some of these results are doubtful; see the notes after them.", "structure": {"cell": {"a": 4.369, "c": 11.359}, "sites": [["Ca", "2a", 0, 0, 0], ["Rh", "4d", 0, 0.5, 0.25], ["Sn", "4e", 0, 0, 0.3717]], "relaxed_in": "r²SCAN", "starting_structure": "a calculated one from the Open Quantum Materials Database"}, "values": {"sites": {"Ca": {"Vzz_1e21_V_per_m2": -1.59, "asymmetry": 0.0, "Vzz_axis": "along c", "isotope": "43Ca", "quadrupole_coupling_size_MHz": 1.57, "highest_NQR_line_MHz": 0.337}, "Rh": {"Vzz_1e21_V_per_m2": -0.52, "asymmetry": 0.0}, "Sn": {"Vzz_1e21_V_per_m2": 6.84, "asymmetry": 0.0}}}, "ground_state": {"method": "r²SCAN", "program": "dft", "energy_above_hull_meV_per_atom": 21, "magnetic_order": "none"}, "notes_on_the_results": {"notes": ["At Rh and Sn, a coarser mesh of k-points may change the gradient by up to a quarter, or by 0.04 × 10²¹ V/m² where it is small.", "The remaining notes are on the crystal's structure and ground state.", "The crystal lies 21 meV per atom above another structure of this formula, one from Alexandria in space group P4/nmm."]}, "run_times": {"this_property": ["r²SCAN single point with electric field gradients (5 atoms, 4,000 k-points): 11 s on 16 vCPUs (AMD EPYC).", "r²SCAN single point with electric field gradients (5 atoms, 1,728 k-points): 14 s on 4 vCPUs (AMD EPYC).", "Together these used 3.9 vCPU-minutes."]}}